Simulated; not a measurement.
{"formula": "BiAlBr6", "space_group": "P-1", "property": "orbital make-up of the electronic states", "method": {"name": "r²SCAN+rVV10, with Löwdin's projections of the states", "program": "our DFT code", "known_error": "In our tests on 61 crystals, our DFT code and VASP agreed within 0.05 eV on a centre and 1 point on a share nine times in ten, but another choice of orbitals often changes a share by 10 to 60% of itself, and typically moves a centre by 0.1 eV, or by 0.3 for an early metal's d and 0.7 for a metal's p."}, "notes": ["Our DFT code projects the states on free atoms' orbitals, made orthogonal by Löwdin's method, and our own script averages over energy, so counts and shares are approximate.", "A shell's centre is the mean energy of the middle 80% of its filled states, over all its element's atoms, and its marks are the means around their 10% and 90% points. Its count includes its share of the bonds, so a formally empty shell has one too.", "Energies are from the valence-band top, and states are counted down to −17 eV. A shell may have gaps between its marks, so its centre is a mean and needn't be a level. Weight in a distant band can pull a mark far out, and the centre too.", "The shares of the highest filled and the lowest empty state are means over any states that are degenerate with them. Those within 0.3 eV can differ, since a flatter band nearby can outweigh that state.", "The rest of the states lies in shells that aren't named, such as most elements' outer s, or in no orbital, as between the atoms.", "These states are calculated without spin–orbit coupling, which would split Bi 6p and Br 4p.", "The remaining notes are on the crystal's structure and ground state.", "Without spin–orbit coupling, the gap in r²SCAN+rVV10 of a compound of Pb, Bi or Po can be far wider than the real one, as it is in PbTe and Bi₂Te₃.", "With spin–orbit coupling a gap in r²SCAN+rVV10 is usually too narrow, so it needn't be nearer the real one than the gap without."], "values": {"filled_shells": {"Bi 6s": {"electrons_per_atom": 2.0, "centre_eV": -9.49, "lower_mark_eV": -12.7, "upper_mark_eV": -3.9}, "Bi 6p": {"electrons_per_atom": 2.0, "centre_eV": null, "lower_mark_eV": null, "upper_mark_eV": -1.6}, "Al 3p": {"electrons_per_atom": 1.6, "centre_eV": null, "lower_mark_eV": null, "upper_mark_eV": -1.9}, "Br 4p": {"electrons_per_atom": 5.3, "centre_eV": -1.53, "lower_mark_eV": -3.5, "upper_mark_eV": -0.3}}, "shares_within_0.3_eV_of_the_valence_band_top_percent": {"Br 4p": 98, "Bi 6s": 1, "Bi 6p": 1, "the rest": 1}, "shares_within_0.3_eV_of_the_conduction_band_bottom_percent": {"Bi 6p": 63, "Br 4p": 23, "Al 3p": 4, "the rest": 11}, "shares_of_the_highest_filled_state_percent": {"Br 4p": 99, "the rest": 1}, "shares_of_the_lowest_empty_state_percent": {"Bi 6p": 63, "Br 4p": 19, "Al 3p": 6, "the rest": 12}}, "structure": {"cell": {"a": 7.604, "b": 7.715, "c": 9.662, "alpha": 103.99, "beta": 102.38, "gamma": 100.58}, "sites": [["Bi", "2i", 0.0196, 0.1968, 0.2075], ["Al", "2i", 0.2253, 0.3198, 0.6563], ["Br", "2i", 0.0869, 0.7588, 0.4597], ["Br", "2i", 0.2033, 0.9328, 0.0936], ["Br", "2i", 0.2102, 0.469, 0.1444], ["Br", "2i", 0.3194, 0.6314, 0.7926], ["Br", "2i", 0.3186, 0.1559, 0.8154], ["Br", "2i", 0.3672, 0.2589, 0.464]], "relaxed_in": "r²SCAN+rVV10", "starting_structure": "a measured one from the Crystallography Open Database"}, "ground_state": {"method": "r²SCAN+rVV10", "program": "our DFT code", "energy_above_hull_meV_per_atom": 1, "magnetic_order": "none"}, "notes_on_the_results": {"notes": ["Part of Bi 6p lies far down, among the s bands, which pull its lower mark down to −11.6 eV, and can pull its centre too, which comes out at −3.54 eV, so neither is given as a value.", "Part of Al 3p lies far down, among the s bands, which pull its lower mark down to −14.0 eV, and can pull its centre too, which comes out at −6.68 eV, so neither is given as a value."]}, "run_times": {"this_property": ["Our DFT code, r²SCAN+rVV10 single point with density of states (16 atoms, 48 k-points, 384-point k-mesh for the density of states): 45 s on 16 vCPUs (AMD EPYC)."]}}